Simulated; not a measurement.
{"formula": "CeNp3O8", "space_group": "Cmmm", "property": "Mössbauer parameters", "of": {"nucleus": "237Np"}, "method": {"name": "r²SCAN", "program": "dft", "known_error": "In our tests its isomer shifts missed 6 measured ones by 6 mm/s on average, of a range of 92."}, "notes": ["The parameters are for atoms at rest. They are calculated with harder PAW data than usual. Velocities are for the γ ray of 59.54 keV. They are calculated without the U, on the structure and in the magnetic order that r²SCAN+U gave. The coupling is eQVzz, for the ground level's tabulated quadrupole moment Q of +3886 mb (Stone, IAEA, INDC(NDS)-0833, 2021). A site's number counts its element's sites in the structure's order.", "The isomer shift is against NpAl₂, from the density at the nucleus by a straight line that is fitted to the measured shifts of 6 sites. So few sites, of which only one is in a metal, make the known error itself unsure. The one of Np(VI) was missed by 16 mm/s when it was left out of the fit. We haven't compared this nucleus's calculated couplings with measured ones.", "Spin–orbit coupling is left out, which can move the gradients at and beside Ce and Np. In our tests it moved some heavy elements' by next to nothing, and Bi's in Bi₂Se₃ by over half.", "The gradients are those of the magnetic state, whose order, uneven filling of the orbitals or slight distortion can give a site a gradient or an asymmetry that the structure's symmetry forbids.", "The remaining notes are on the crystal's structure and ground state.", "The ground state's moments on neptunium are the spins alone, without the orbital moments that spin–orbit coupling brings. The real moments on neptunium, and their order, may be quite different, or they may vanish.", "In our tests on UO₂, CeO₂ and CeF₃, the gap in r²SCAN+U was about 1 to 3 eV too narrow (against the measured gaps in Chen and Kaltsoyannis, J. Phys. Chem. C 126, 11426, 2022; Lukens et al., Chemical Science, 2023; and Itoh et al., Journal of Luminescence, 2009).", "With spin–orbit coupling a gap in r²SCAN+U is usually too narrow, so it needn't be nearer the real one than the gap without.", "r²SCAN+U can choose the wrong magnetic order, or give one to a crystal that really has none."], "caution": "The crystal's structure or ground state is in some doubt; see the notes after the results.", "values": {"sites": {"Np1": {"isomer_shift_mm_per_s": -5, "quadrupole_coupling_mm_per_s": null}, "Np2": {"isomer_shift_mm_per_s": -5, "quadrupole_coupling_mm_per_s": null}}, "mean_isomer_shift_mm_per_s": -5}, "structure": {"cell": {"a": 7.687, "b": 10.875, "c": 3.848}, "sites": [["Ce", "2a", 0, 0, 0], ["Np", "2b", 0.5, 0, 0], ["Np", "4f", 0.25, 0.25, 0.5], ["O", "4j", 0, 0.126, 0.5], ["O", "4j", 0, 0.3752, 0.5], ["O", "8p", 0.2488, 0.3746, 0]], "relaxed_in": "r²SCAN+U (U = 1 eV on Ce and 1 eV on Np)", "starting_structure": "a calculated one, made by putting other elements into a structure from the Materials Project or the Crystallography Open Database and relaxing it with the learned potential PET-OMat"}, "ground_state": {"method": "r²SCAN+U", "program": "dft", "energy_above_hull_meV_per_atom": 0, "magnetic_order": "ferromagnetic"}, "notes_on_the_results": {"notes": ["At Np1 the calculation gives a quadrupole coupling eQVzz of −2.00 mm/s, from Vzz = −1.02 along b and η = 0.79, with Vzz in 10²¹ V/m².", "At Np2 the calculation gives a quadrupole coupling eQVzz of +2.47 mm/s, from Vzz = +1.26 at 71° to its shortest bond (to O) and η = 0.40, with Vzz in 10²¹ V/m².", "No quadrupole coupling is given as a value, since the f shell may be partly filled, and this calculation can't be relied on for which of its orbitals are filled.", "No hyperfine field is given, since at Np it usually comes mostly from the 5f electrons' orbital moment, which needs spin–orbit coupling.", "The remaining notes are on the crystal's structure and ground state.", "The electrons with a U may settle in several states, and this is the lowest that a search found in this cell."]}, "run_times": {"this_property": ["r²SCAN single point, 2 runs (12 atoms, spin-polarised): 53 s (54 k-points) and 1.9 min (240 k-points) on 4 vCPUs (Intel Xeon).", "r²SCAN single point with electric field gradients (12 atoms, 240 k-points, spin-polarised, 800 eV cutoff): 4.0 min on 4 vCPUs (Intel Xeon).", "Together these used 27 vCPU-minutes."]}}